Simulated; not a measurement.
{"formula": "LaIrGe", "space_group": "I4_1md", "property": "phonon-limited electrical resistivity", "method": {"name": "Harmonic phonons and their coupling to the electrons by linear response in PBEsol, with spin–orbit coupling, and then the Boltzmann equation, whose result our own script scales to the converged plasma energy", "program": "dft", "known_error": "In our tests on 16 heavy metals it gave 0.6 to 1.3 times the measured resistivities, and typically 0.85 times."}, "notes": ["The mesh of phonons stands for a supercell 13 Å wide. The electrons' smearing of 0.4 eV, with which the phonons were calculated, can hide a weak charge-density wave. For the sums over the Fermi surface, the phonons and their coupling were interpolated onto a much denser mesh.", "The resistivity that is given without an axis is the inverse of the conductivity's mean over directions, the mean free path is a mean too, and the plasma energy a root mean square.", "In our tests on 19 superconductors, which were without spin–orbit coupling, λ in PBEsol missed the value inferred from experiment by a factor of 1.4 on average.", "It's in PBEsol since we don't run r²SCAN's linear response with spin–orbit coupling.", "The remaining notes are on the crystal's structure and ground state.", "A real form can lie above another if it is made at high pressure or temperature. DFT can also misrank two forms, as r²SCAN puts rutile above anatase, and hcp Co above bcc."], "caution": "Some of these results are doubtful; see the notes after them.", "values": {"resistivity_300K_microohm_cm": 110, "resistivity_by_axis_300K_microohm_cm": {"a": 120, "c": 97}, "resistivity_rise_300K_percent_per_K": 0.34, "resistivity_77K_microohm_cm": 24, "resistivity_of_8nm_wire_along_best_of_three_axes_300K_microohm_cm": 120, "current_weighted_mean_free_path_300K_nm": 3.1, "drude_lifetime_300K_fs": 8.3, "electronic_thermal_conductivity_by_wiedemann_franz_300K_W_per_m_K": 6.4, "plasma_energy_eV": 2.3, "plasma_energy_by_axis_eV": {"a": 2.2, "c": 2.5}, "root_mean_square_fermi_speed_1e6_m_per_s": 0.33, "states_of_both_spins_at_fermi_level_per_eV_per_atom": 0.4, "electron_phonon_coupling_lambda": 0.48, "transport_electron_phonon_coupling": 0.48, "phonon_energy_below_which_half_of_the_transport_coupling_lies_meV": 8.0, "phonon_energy_below_which_half_of_the_resistivity_at_77K_lies_meV": 7.7}, "structure": {"cell": {"a": 4.373, "c": 14.241}, "sites": [["La", "4a", 0, 0, 0], ["Ir", "4a", 0, 0, 0.406], ["Ge", "4a", 0, 0, 0.5784]], "relaxed_in": "r²SCAN", "starting_structure": "a calculated one from the Materials Project"}, "ground_state": {"method": "r²SCAN", "program": "dft", "energy_above_hull_meV_per_atom": 6, "magnetic_order": "none"}, "notes_on_the_results": {"notes": ["The values aren't for the structure given, but for the one to which it relaxes again in PBEsol without spin–orbit coupling, where its volume is 2.7% smaller.", "In μΩ cm, the resistivity is 1207 times the transport coupling, λ_tr, over the square of the plasma energy in eV, times 0.98 for how fully 300 K excites the phonons, and times 1.03 for the rest: the current favours the states that scatter least, and the bands change within kT of the Fermi level. The rise with temperature and the value at 77 K are by Ziman's formula, which at 77 K lay 10 to 80% above the full Boltzmann equation in our tests.", "The wire is a square one along c, the best of three directions at right angles, whose walls scatter every electron diffusely. Wires in other directions may differ: in our two tests on cubic metals, they gave up to 7% more in NiAl, and about twice as much in ReO₃.", "The mean free path isn't scaled to the converged plasma energy, and its convergence with the mesh for the Fermi surface wasn't checked. With an eighth of the points on the mesh for the Fermi surface, the resistivity comes out within 1%, and the wire's differs by under 1%. The full mesh's density of states is within 3% of the converged one. There were 2 runs, in which the phonons' mesh, the k-points and the Fermi surface's mesh stood for supercells of the following widths. At 12, 35 and 93 Å, the softest phonons depended much on their interpolation, and λ was 0.48. The run at 13, 39 and 95 Å gave this result. The phonons were calculated directly at none of the wavevectors that would double the primitive cell, so an instability there could be missed.", "The remaining notes are on the crystal's structure and ground state.", "The crystal lies 6 meV per atom above another structure of this formula, one built by analogy with a form of LaIrSi, in space group P2_13."]}, "run_times": {"this_property": ["PBEsol single point, 2 runs (6 atoms): 5 s (64 k-points) and 22 s (800 k-points) on 4 vCPUs (Intel Xeon).", "PBEsol relaxation (6 atoms, 288 k-points, 6 steps): 14 s on 4 vCPUs (Intel Xeon).", "PBEsol+SOC DFPT electron–phonon coupling with its ground state, Boltzmann resistivity and Eliashberg equations, 2 runs (6 atoms): 62 min (9×9×9 k-mesh, 3×3×3 q-mesh, 22×22×22 fine k- and q-mesh) and 2.2 h (243 k-points, 9-point q-mesh, 4,608-point fine k- and q-mesh) on 60 vCPUs (Intel Xeon).", "Together these used 196 vCPU-hours."]}}